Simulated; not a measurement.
{"formula": "K2Zn3O4", "space_group": "C2/c", "property": "lattice thermal conductivity", "of": {"temperature_K": 300}, "method": {"name": "the phonons' Boltzmann equation with three-phonon, four-phonon and isotope scattering, and wave-like tunnelling between branches, on forces from r²SCAN", "program": "The DFT code, phono3py 4.13 and FourPhonon 1.3, with our own scripts for the force constants", "known_error": "In our test of r²SCAN near 300 K on 44 crystals that are bonded in three dimensions, it lay typically 13% above single crystals' measured values and 50% above polycrystals', and one in ten was off by a factor of 2."}, "notes": ["The crystal is taken as perfectly ordered, and any mixing of its elements on one kind of site, as in a solid solution, would usually lower the conductivity, and greatly if their masses differ widely.", "The conductivity is a mean over directions, for the perfect lattice as it is at 0 K, whether or not that survives to this temperature.", "The force constants were fitted to the forces in 78 randomly displaced supercells, with Born charges found by perturbation theory with r²SCAN.", "The strongest bonds set the cubic forces' share, which says little of a loosely held atom.", "The carriers' medians are weighted by the heat that each mode carries, and that of the free path needn't be the product of the other two. These medians follow whichever modes still carry the heat, so more scattering can raise them.", "Branches are counted from the lowest at each wavevector.", "The phonons' mesh has 378 wavevectors, and a listed mode's share of the heat is that of all its equivalent wavevectors together. The modes nearest Γ also stand for the longer waves that the mesh misses, so their shares, and those of the lowest frequencies, depend on the mesh.", "Tunnelling between branches is in the conductivity, and is left out of the shares of the heat and of the medians.", "An element's sites are numbered in the order in which the structure lists them.", "Wavevectors q are in the reciprocal axes of the conventional cell.", "The remaining notes are on the crystal's structure and ground state.", "The gap of an oxide of Zn, Cd, In or tetravalent Sn in r²SCAN is often half the real one."], "structure": {"cell": {"a": 14.745, "b": 6.359, "c": 5.707, "beta": 102.75}, "sites": [["K", "8f", 0.1185, 0.1218, 0.4875], ["Zn", "4e", 0, 0.5188, 0.25], ["Zn", "8f", 0.1914, 0.3829, 0.0853], ["O", "8f", 0.0584, 0.3221, 0.0436], ["O", "8f", 0.2363, 0.376, 0.7833]], "relaxed_in": "r²SCAN", "starting_structure": "a calculated one from the Materials Project"}, "values": {"conductivity_W_per_m_K": 2.7, "conductivity_by_axis_W_per_m_K": {"a": 2.1, "b": 2.3, "c": 3.5}, "isotopically_pure_conductivity_W_per_m_K": 2.7, "conductivity_in_100_nm_grains_W_per_m_K": 2.2, "conductivity_by_axis_within_one_100_nm_grain_W_per_m_K": {"a": 1.8, "b": 1.9, "c": 2.9}, "frequency_below_which_heat_is_carried_in_100_nm_grains_cm-1": {"50%": 65, "90%": 199}, "percent_of_heat_by_the_lowest_three_branches_in_100_nm_grains": 63, "lattice_thermal_diffusivity_mm2_per_s": 1.1, "isochoric_heat_capacity_MJ_per_m3_K": 2.44, "heat_carriers": {"median_free_path_nm": 14, "median_speed_km_per_s": 2.3, "median_lifetime_ps": 6.1, "percent_of_heat_capacity_that_carries_half_the_heat": 1.1}, "frequency_below_which_heat_is_carried_cm-1": {"50%": 53, "90%": 170}, "percent_of_heat_by_frequency_cm-1": {"0 to 25": 13, "25 to 50": 32, "50 to 75": 24, "75 to 100": 8, "100 to 125": 6, "125 to 150": 5, "150 to 175": 4, "175 to 200": 2, "200 to 225": 2, "225 to 250": 1, "over 250": 5}, "percent_of_heat_by_branch": {"1": 25, "2": 23, "3": 22, "4": 2, "5": 2, "6": 1, "7 to 54": 25}, "modes_that_carry_the_most_heat": [{"branch": 3, "at": "q = (0, 0, 1/9)", "equivalent_wavevectors": 2, "frequency_cm-1": 34, "speed_km_per_s": 5.0, "lifetime_ps": 29, "percent_of_heat": 4.3}, {"branch": 1, "at": "q = (0, 1/7, 0)", "equivalent_wavevectors": 2, "frequency_cm-1": 18, "speed_km_per_s": 2.4, "lifetime_ps": 46, "percent_of_heat": 1.9}, {"branch": 1, "at": "q = (0, 1/7, 1/9)", "equivalent_wavevectors": 4, "frequency_cm-1": 25, "speed_km_per_s": 2.4, "lifetime_ps": 29, "percent_of_heat": 1.9}, {"branch": 3, "at": "q = (0, 1/7, 0)", "equivalent_wavevectors": 2, "frequency_cm-1": 34, "speed_km_per_s": 4.1, "lifetime_ps": 15, "percent_of_heat": 1.8}, {"branch": 1, "at": "q = (0, 0, 1/9)", "equivalent_wavevectors": 2, "frequency_cm-1": 15, "speed_km_per_s": 2.3, "lifetime_ps": 57, "percent_of_heat": 1.7}, {"branch": 3, "at": "q = (0, 1/7, 1/9)", "equivalent_wavevectors": 4, "frequency_cm-1": 50, "speed_km_per_s": 4.6, "lifetime_ps": 7.1, "percent_of_heat": 1.7}, {"branch": 1, "at": "q = (1/3, 0, 0)", "equivalent_wavevectors": 2, "frequency_cm-1": 18, "speed_km_per_s": 2.4, "lifetime_ps": 40, "percent_of_heat": 1.7}, {"branch": 1, "at": "q = (1/3, 1/7, 0)", "equivalent_wavevectors": 4, "frequency_cm-1": 26, "speed_km_per_s": 2.4, "lifetime_ps": 24, "percent_of_heat": 1.6}], "heat_capacity_weighted_anharmonic_linewidth_percent_of_frequency": 2.7, "cubic_forces_at_classical_thermal_displacements_percent_of_harmonic": 24, "four_phonon_percent_of_heat_carrying_phonons_scattering": 9, "tunnelling_percent_of_conductivity": 14}, "ground_state": {"method": "r²SCAN", "program": "dft", "energy_above_hull_meV_per_atom": 0, "magnetic_order": "none"}, "notes_on_the_results": {"notes": ["The conductivity would be 9% higher without four-phonon scattering, and unchanged in the relaxation-time approximation.", "Our own correction for the longest sound waves, which phono3py's mesh samples poorly, gives 12% of the conductivity.", "The grains' walls are taken to scatter every phonon. The conductivity in grains includes 0.36 W/(m K) of tunnelling, which was calculated again with the walls' scattering added to the modes' widths. The values by axis within one grain include tunnelling.", "Tunnelling isn't calculated again for the mean values without four-phonon scattering and with one isotope of each element, but is held at 0.36 W/(m K).", "By the fitted force constants, the lowest optical mode at Γ is 83 cm⁻¹, with 45% of its kinetic energy on K and 45% on Zn (33% on Zn2 and 12% on Zn1); and the lowest mode of the waves that double the cell, at the zone-boundary point q = (1, 0, 0), is 47 cm⁻¹, moving the atoms mostly along b, with 52% of its kinetic energy on Zn (52% on Zn2), 32% on K and 16% on O (15% on O2). A mode can be low because its atoms are heavy, so these shares needn't show which atom is held most loosely.", "A separate calculation of its harmonic spectrum, by frozen waves, found no imaginary mode at its own wavevectors."]}, "run_times": {"this_property": ["Drawing of randomly displaced supercells: 2 s on 4 vCPUs (AMD EPYC).", "r²SCAN single point, 78 runs: from 8 s (54 atoms, 2×2×2 k-mesh) to 28 s (90 atoms, 12 k-points) on 16 vCPUs, summing to 19 min.", "r²SCAN single point, 4 runs (54 atoms, 6 k-points): 19 to 25 s each on 4 vCPUs (AMD EPYC), summing to 89 s.", "r²SCAN DFPT permittivity and Born charges with their ground state (18 atoms, 60 k-points, further k-points of its own for the field's response): 50 s on 16 vCPUs (AMD EPYC).", "phono3py and FourPhonon, phonon Boltzmann transport with three-phonon scattering and randomly sampled four-phonon processes, after a fit of force constants to given forces (18 atoms, 378 three-phonon q-points): 6.6 min on 16 vCPUs (Intel Xeon).", "Together these used 7.0 vCPU-hours."]}}